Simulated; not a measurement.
{"material": "amorphous SiO₂/largely crystalline HfO₂ with an oxide layer of 50% La and 50% Zr, at 3.6×10¹⁴ cations/cm²", "family": "thinner and thicker dipole layers between amorphous silica and largely crystalline hafnia", "design": {"dopant": "La", "codopant": "Zr", "share": 50, "cations": 4}, "added_cations_1e14_per_cm2": {"La": 1.81, "Zr": 1.81}, "method": "Learned potentials made this structure. NEP89 quenched the two films, and PET-MAD relaxed them, and then, with every mass set to 25 u, melted the middle of the stack at 5000 K, held it at 3200 K for 4.5 ps, cooled it to 1400 K in 9 ps and then to 100 K, and relaxed it. r²SCAN at 500 eV (PAW, Γ point, dipole correction) then relaxed it for up to 12 steps, towards 0.12 eV/Å. Atoms tagged 0 stayed where the potentials put them, and those tagged 2 moved as one body. The undoped stacks' and crystalline oxides' values were calculated beforehand in the DFT code, with the same PAW files. A threshold shift is the vacuum step of a blank, which is the same stack with a layer of HfO₂, less this stack's. The blank's layer has as many cations as this one. What HSE06 adds to the blank is taken from a blank with eight. No cell was tested for whether bonds still join the silica to the hafnia.", "check_against_measurements": "At this dose the method failed its check. With La, Al and Y, mean shifts from the blank were 0.165 V off, where predicting no shift gives 0.166, though the three came out in the measured order. From the stack with no layer, which wasn't the check's zero, they were 0.05 V off. The measured values were interpolated or scaled from other doses, and the other elements and quantities are unchecked at this one. Measured with La alone, in other stacks: −55 mV for each 10¹⁴/cm² (Suarez-Segovia et al., IEEE Electron Device Letters), and −0.35 V from a cap of unknown dose (Sato et al., VLSI Symposium 2008). No measured shift was compared for Zr.", "limits": "There is no silicon channel, gate metal or fixed charge, and the layer was put at the interface by hand. The potentials have no explicit long-range electrostatics. PET-MAD's energies favour large dipoles more than r²SCAN's do, so it probably exaggerates differences between layers. The slab's free faces can set its gap. The melt's height is fixed by an assumed volume for each oxide, which the added thickness mostly repeats.", "note": "This is one small glass. Its step scatters from glass to glass by 0.6 to 1.2 V, depending on the layer, so only the mean of many is a prediction. A state's shares are as the DFT code divides it among the atoms, and another division would give other shares.", "zero_of_the_shifts": "The blank only adds HfO₂ to HfO₂, which should shift nothing, yet its vacuum step lies 0.21 ± 0.05 V from that of the stack with no layer, for an unknown cause. So the zero of these shifts is unsure by about that much, and those from the blank were mostly more negative than the measured ones.", "threshold_shift_of_all_cells_V": {"mean": -0.257, "standard_error": 0.071, "cells": 127, "mean_from_the_stack_with_no_layer": -0.046}, "r2SCAN": {"vacuum_step_hafnia_less_silica_eV": -1.468, "slab_gap_eV": 4.172, "highest_filled_state_shares": {"O": 0.95, "Si": 0.02, "Hf": 0.01, "Zr": 0.0, "La": 0.01}, "lowest_empty_state_shares": {"O": 0.39, "Si": 0.0, "Hf": 0.3, "Zr": 0.31, "La": 0.0}, "threshold_shift_V": -0.4, "largest_force_left_eV_per_angstrom": 0.098, "dopants": {"La": {"effective_coordination_number": 5.29, "oxygen_bond_angstrom": 2.402, "share_of_its_oxygens_on_Si": 0.18, "share_of_its_oxygens_on_Hf": 0.91}, "Zr": {"effective_coordination_number": 5.24, "oxygen_bond_angstrom": 2.12, "share_of_its_oxygens_on_Si": 0.15, "share_of_its_oxygens_on_Hf": 0.92}}, "Si_O_Si_bridges": 45, "oxygens_on_one_Si": 6, "O_O_bonds": 0}, "structure_from_the_learned_potentials": {"cell_angstrom": [10.5, 10.5, 28.0], "elements": "O O O O Si O O Si Si Si O O Si O O O O Si Si O O O O O Si Si O Si O O O O O Si Si Si O Si Si Si Si O O O O O O Si O O O O O O O O O O Si Si Si O O Si O O Si O O O Si O O O Hf O O Hf O O O Hf O O Hf O Hf Hf O O O O Hf Hf Hf O O O Hf Hf O O O O O O O Hf Hf Hf Hf O O Hf Hf O O O O Hf O O Hf Hf O Hf O Hf O O O Hf O O O O O O Hf O O O O O O O O Zr La Zr La O O O O", "tags": "01001011111001110110111010011010100000000111001001101010000100000110111021211212122221222112111221122222221111111222111112112112121212122222121111111111111", "positions_angstrom": [[6.782, 2.084, 7.47], [8.594, 8.516, 10.726], [2.41, 1.189, 8.267], [6.141, 0.869, 5.23], [0.539, 6.368, 12.43], [6.708, 7.78, 6.498], [5.997, 0.924, 19.219], [10.331, 0.827, 11.468], [10.413, 5.297, 9.784], [5.332, 7.37, 10.499], [2.184, 3.364, 11.947], [4.824, 8.987, 5.351], [7.979, 6.825, 6.916], [4.557, 2.526, 12.627], [4.375, 6.274, 9.855], [0.866, 6.256, 10.777], [10.348, 5.186, 8.152], [2.381, 0.386, 9.68], [8.255, 7.245, 9.788], [9.706, 1.882, 7.872], [1.233, 0.826, 10.693], [7.811, 9.116, 13.264], [8.953, 5.861, 10.211], [5.014, 4.557, 7.667], [5.107, 10.433, 10.736], [10.426, 5.354, 6.536], [1.465, 5.712, 6.084], [0.586, 3.535, 11.902], [2.172, 9.331, 9.273], [2.702, 5.34, 8.362], [0.138, 3.797, 10.35], [10.083, 3.88, 5.98], [10.344, 2.166, 12.38], [9.359, 0.531, 8.707], [7.016, 2.098, 5.857], [4.957, 0.007, 5.958], [5.346, 5.989, 5.408], [6.513, 0.741, 8.327], [1.21, 9.049, 7.99], [5.143, 7.518, 6.018], [9.977, 2.309, 6.326], [6.708, 6.916, 9.87], [10.086, 9.989, 12.349], [0.135, 4.806, 12.808], [9.336, 6.486, 6.041], [7.905, 10.429, 8.345], [3.692, 0.648, 10.518], [2.366, 6.455, 7.235], [0.948, 1.643, 5.991], [5.398, 10.323, 12.289], [6.111, 0.876, 9.878], [7.331, 5.355, 7.106], [9.747, 7.335, 12.7], [8.602, 1.874, 5.517], [4.103, 3.754, 10.149], [1.222, 7.476, 7.78], [6.362, 3.542, 5.457], [3.753, 7.246, 6.881], [2.174, 0.802, 6.671], [5.052, 6.081, 13.276], [5.979, 4.816, 6.386], [10.334, 9.829, 8.266], [5.356, 10.391, 7.556], [4.13, 4.898, 8.983], [1.809, 9.721, 6.643], [1.681, 6.927, 13.409], [3.76, 3.642, 11.774], [3.577, 0.885, 5.85], [9.25, 0.895, 10.273], [4.096, 5.077, 12.486], [9.042, 8.721, 12.285], [8.545, 7.534, 8.236], [7.667, 5.586, 20.943], [2.924, 3.782, 17.861], [2.415, 6.705, 21.24], [9.153, 5.805, 18.829], [5.628, 9.026, 18.389], [9.417, 1.454, 21.241], [7.724, 7.869, 17.804], [7.665, 8.112, 20.751], [4.413, 7.128, 14.342], [4.165, 4.122, 22.34], [4.157, 2.865, 20.757], [5.916, 8.078, 22.703], [2.415, 1.456, 21.241], [6.21, 0.309, 14.678], [5.918, 6.704, 21.235], [4.165, 9.371, 22.338], [2.418, 5.271, 22.77], [9.425, 0.918, 19.093], [2.931, 2.115, 15.234], [0.662, 8.112, 20.754], [8.062, 10.056, 15.126], [7.325, 4.49, 15.424], [4.103, 5.221, 18.59], [5.919, 5.27, 22.764], [0.664, 2.862, 20.759], [4.07, 6.526, 17.086], [5.429, 9.008, 13.83], [5.917, 1.454, 21.24], [9.416, 2.827, 22.712], [2.413, 8.078, 22.709], [5.916, 0.018, 22.767], [2.417, 0.02, 22.768], [4.165, 0.339, 20.948], [7.665, 2.862, 20.756], [5.938, 2.819, 15.571], [9.416, 7.218, 16.798], [7.385, 4.803, 18.777], [9.529, 1.668, 17.11], [4.123, 10.267, 18.838], [5.471, 7.285, 12.161], [9.726, 8.888, 18.518], [0.666, 9.367, 22.339], [7.666, 9.366, 22.337], [9.417, 0.017, 22.768], [2.556, 9.138, 18.338], [0.484, 3.019, 17.081], [6.327, 5.341, 13.951], [6.124, 2.014, 17.461], [0.788, 0.478, 17.106], [7.667, 0.337, 20.95], [0.835, 9.996, 18.852], [5.858, 7.478, 17.122], [9.415, 8.075, 22.706], [2.32, 2.017, 17.082], [2.492, 6.155, 19.248], [7.668, 4.12, 22.336], [5.663, 3.642, 18.558], [9.415, 5.269, 22.766], [4.292, 1.033, 17.25], [0.667, 4.119, 22.343], [2.395, 1.12, 19.145], [5.915, 2.83, 22.708], [5.926, 6.242, 19.16], [0.667, 0.336, 20.949], [0.668, 5.584, 20.95], [2.415, 2.829, 22.713], [9.418, 6.703, 21.237], [4.157, 8.114, 20.754], [0.838, 6.755, 16.873], [4.165, 5.588, 20.949], [9.502, 8.736, 15.593], [8.014, 3.212, 17.425], [8.93, 5.59, 15.693], [7.618, 0.355, 17.176], [9.078, 1.249, 15.246], [4.555, 1.461, 14.322], [0.782, 4.914, 18.406], [7.805, 9.644, 18.829], [2.326, 7.796, 15.353], [6.484, 8.431, 15.51], [6.65, 5.51, 16.931], [3.778, 9.854, 14.489], [5.018, 8.903, 10.149]]}, "structure_after_r2SCAN": {"cell_angstrom": [10.5, 10.5, 28.0], "elements": "O O O O Si O O Si Si Si O O Si O O O O Si Si O O O O O Si Si O Si O O O O O Si Si Si O Si Si Si Si O O O O O O Si O O O O O O O O O O Si Si Si O O Si O O Si O O O Si O O O Hf O O Hf O O O Hf O O Hf O Hf Hf O O O O Hf Hf Hf O O O Hf Hf O O O O O O O Hf Hf Hf Hf O O Hf Hf O O O O Hf O O Hf Hf O Hf O Hf O O O Hf O O O O O O Hf O O O O O O O O Zr La Zr La O O O O", "tags": "01001011111001110110111010011010100000000111001001101010000100000110111021211212122221222112111221122222221111111222111112112112121212122222121111111111111", "positions_angstrom": [[6.782, 2.084, 7.47], [8.929, 8.517, 10.569], [2.41, 1.189, 8.267], [6.141, 0.869, 5.23], [0.81, 6.413, 12.321], [6.708, 7.78, 6.498], [6.18, 0.522, 18.829], [10.354, 0.905, 11.45], [10.546, 5.296, 9.763], [5.42, 7.358, 10.486], [2.321, 3.255, 11.985], [4.824, 8.987, 5.351], [7.979, 6.825, 6.916], [4.791, 2.47, 12.446], [4.49, 6.288, 9.773], [1.045, 6.282, 10.662], [10.348, 5.186, 8.152], [2.382, 0.381, 9.671], [8.401, 7.211, 9.79], [9.706, 1.882, 7.872], [1.24, 0.878, 10.657], [7.897, 9.006, 12.972], [9.09, 5.833, 10.237], [5.014, 4.557, 7.667], [5.127, 10.433, 10.736], [10.426, 5.354, 6.536], [1.465, 5.712, 6.084], [0.745, 3.55, 11.879], [2.166, 9.326, 9.276], [2.702, 5.34, 8.362], [0.346, 3.808, 10.314], [10.083, 3.88, 5.98], [10.382, 2.251, 12.351], [9.359, 0.531, 8.707], [7.016, 2.098, 5.857], [4.957, 0.007, 5.958], [5.346, 5.989, 5.408], [6.513, 0.741, 8.327], [1.21, 9.049, 7.99], [5.143, 7.518, 6.018], [9.977, 2.309, 6.326], [6.869, 6.924, 10.054], [10.141, 10.075, 12.356], [0.371, 4.871, 12.739], [9.336, 6.486, 6.041], [7.905, 10.429, 8.345], [3.693, 0.596, 10.521], [2.366, 6.455, 7.235], [0.948, 1.643, 5.991], [5.378, 10.342, 12.308], [6.111, 0.893, 9.88], [7.331, 5.355, 7.106], [10.026, 7.385, 12.608], [8.602, 1.874, 5.517], [4.118, 3.752, 10.121], [1.222, 7.476, 7.78], [6.362, 3.542, 5.457], [3.753, 7.246, 6.881], [2.174, 0.802, 6.671], [5.302, 5.905, 13.208], [5.979, 4.816, 6.386], [10.334, 9.829, 8.266], [5.356, 10.391, 7.556], [4.13, 4.898, 8.983], [1.809, 9.721, 6.643], [2.006, 6.948, 13.227], [3.876, 3.578, 11.746], [3.577, 0.885, 5.85], [9.252, 0.93, 10.271], [4.207, 4.992, 12.499], [9.252, 8.709, 12.143], [8.545, 7.534, 8.236], [7.833, 5.234, 20.561], [3.115, 3.483, 17.498], [2.581, 6.353, 20.858], [9.342, 5.56, 18.582], [5.73, 8.698, 17.886], [9.583, 1.101, 20.859], [7.819, 7.467, 17.5], [7.831, 7.76, 20.369], [4.897, 6.858, 14.47], [4.331, 3.769, 21.958], [4.323, 2.512, 20.374], [6.082, 7.725, 22.32], [2.581, 1.104, 20.859], [6.399, 0.126, 14.561], [6.083, 6.351, 20.852], [4.331, 9.018, 21.956], [2.584, 4.919, 22.387], [9.702, 0.723, 18.75], [3.078, 1.831, 14.863], [0.828, 7.759, 20.371], [8.294, 9.939, 14.817], [7.602, 4.167, 15.071], [4.275, 4.896, 18.275], [6.085, 4.917, 22.381], [0.83, 2.51, 20.376], [4.177, 6.248, 16.833], [5.654, 8.82, 13.724], [6.082, 1.102, 20.857], [9.582, 2.474, 22.329], [2.579, 7.726, 22.327], [6.082, -0.334, 22.384], [2.583, -0.332, 22.385], [4.331, -0.013, 20.565], [7.831, 2.51, 20.373], [6.095, 2.604, 15.27], [9.56, 7.081, 16.466], [7.569, 4.575, 18.373], [9.724, 1.473, 16.791], [4.271, 9.969, 18.418], [5.463, 7.22, 12.145], [9.803, 8.66, 18.136], [0.831, 9.015, 21.956], [7.832, 9.014, 21.954], [9.582, -0.336, 22.386], [2.68, 8.885, 17.835], [0.686, 2.791, 16.696], [6.648, 5.104, 13.596], [6.328, 1.729, 17.12], [0.928, 0.237, 16.716], [7.832, -0.015, 20.567], [0.942, 9.751, 18.454], [5.999, 7.106, 16.625], [9.581, 7.723, 22.324], [2.488, 1.755, 16.71], [2.655, 5.836, 18.888], [7.833, 3.768, 21.954], [5.894, 3.319, 18.257], [9.581, 4.917, 22.383], [4.475, 0.813, 16.908], [0.832, 3.766, 21.96], [2.554, 0.786, 18.765], [6.081, 2.477, 22.325], [6.08, 5.939, 18.777], [0.832, -0.017, 20.566], [0.834, 5.232, 20.567], [2.58, 2.476, 22.331], [9.584, 6.351, 20.854], [4.323, 7.762, 20.371], [0.954, 6.587, 16.623], [4.331, 5.236, 20.566], [9.714, 8.612, 15.288], [8.21, 2.986, 17.064], [9.096, 5.368, 15.465], [7.874, 0.107, 16.874], [9.177, 1.21, 14.921], [4.786, 1.279, 14.054], [0.929, 4.679, 18.012], [7.82, 9.277, 18.449], [2.594, 7.646, 15.326], [6.872, 8.265, 15.248], [6.748, 5.162, 16.514], [4.008, 9.51, 14.489], [5.12, 8.898, 10.163]]}, "run_times": ["melt and quench of 2 cells with the learned potential PET-MAD, 64 runs (155 atoms): 3,767 to 5,596 s each on 4 vCPUs (AMD EPYC, Intel Xeon).", "r²SCAN relaxation, 128 runs (155 atoms): 109 to 782 s each on 16 vCPUs (AMD EPYC, Intel Xeon).", "HSE06 single point, 3 runs (155 atoms): 532 to 714 s each on 16 vCPUs (AMD EPYC, Intel Xeon)."]}